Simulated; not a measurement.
{"step": "Hf(NH2)I4* + H* → Hf(NH2)I3* + HI*", "face": "HfN(100)", "about": "Part of a network of reactions for the thermal atomic layer deposition of HfN on itself. The slab was cut from the crystal at rev-vdW-DF2's lattice (a = 4.529 Å), and is 6.9 Å thick, with its lowest 50% of atoms held and Hf and N outermost. In rev-vdW-DF2 it had the lowest surface energy of 6 endings with the film's own formula, of 6 low-index faces that aren't polar, each in its smallest cell. In rev-vdW-DF2's tests of this slab with Cl, CO and an adatom, a finer k-mesh than the energies' moved an energy of adsorption by up to 0.02 eV (1.1%), a wider cell (where the site was the same) by 0.01 eV (0.6%), and more held layers by 0.07 eV (3.0%), where the percentages are of those energies' mean size. Its low work function can bring the program's warning of density in the vacuum, but 7.5 Å more vacuum moved the energies of NH₃, NH₂ and Br by at most 0.001 eV (0.1% of their binding). Vibrations are taken on a rigid slab, so by the reduced mass the stretch of a bond to one of its N, other than H's, can be a quarter or more too low.", "method": "Plane-wave PAW DFT in our DFT code. rev-vdW-DF2 made the structures and vibrations, from starts that learned potentials proposed, and r²SCAN+rVV10, optB88-vdW and RPBE are single points on those structures. optB88-vdW is close kin to rev-vdW-DF2, so their agreement shows little, and RPBE has no dispersion, so it binds large fragments too weakly. A star marks what is adsorbed. Each fragment is alone in its cell on a clean face, where a film that grows is crowded and rough. Energies are electronic, with no zero-point energy unless they say so. The slab is Hf40N40, with its lowest 40 atoms held, in a cell of 1.03 nm² by 25 Å, with a dipole correction. Its k-mesh is 2×2 shifted for structures and 3×3 for energies, which are extrapolated from a Gaussian smearing of 0.2 eV. Each energy had a search for lower electronic states. rev-vdW-DF2's also tested for a magnet, and the other methods have spin only where it found one. Reactants and products are each at their lowest found, and apart, from runs that aren't among those timed here.", "search": "The learned potential PET-MAD began 36 scans and 80 guesses with the bonds half made, and refined the lowest.", "known_errors": ["Against 9 binding energies of H, O and small molecules on Ru, Rh and Ir, derived from measurements, the mean absolute error was 0.33 eV (29% of the mean size) in rev-vdW-DF2, 0.49 (43%) in r²SCAN+rVV10, 0.33 (29%) in optB88-vdW and 0.29 (25%) in RPBE. In rev-vdW-DF2, all of them were too strong. RPBE's error is mostly that of NH₃ and two alkanes, which it binds too weakly or not at all. In rev-vdW-DF2, 7 differences between them of over 0.2 eV (0.61 on average) were 25% off, and 100% had the right sign. So rev-vdW-DF2 missed our pass mark (0.2 eV and 25%, with differences under 50% off and 85% right in sign). Trends between faces are barely tested. No measured case had a halogen, a precursor or a large ligand, or was on Mo or a compound.", "In all 26 whole reactions that were checked against tabulated enthalpies (of metal halides, carbonyls and RuO₄), all four methods put the way from the gaseous precursor to the film too far uphill, by a mean 1.6 to 1.9 eV a molecule (47% to 57% of the mean size). Their spread doesn't show this error, and how it's shared among the steps is unknown.", "A random 162 steps were searched again on PET-MAD alone, about three times as hard and from another seed. In rev-vdW-DF2 its top was over 0.1 eV lower (about 14% of a typical barrier) in 24, and that much higher in 11. Only 10 of the lower ones were converged saddles that lead to the products, and those were at most 0.5 eV lower.", "As a test of the program alone, VASP made r²SCAN+rVV10 single points on the same structures for 1099 steps of smaller fragments without spin. Its barriers differed from our DFT code's by a mean 0.004 eV (0.6% of their mean size), and by at most 0.03."], "outcome": "Its barrier is unknown, which doesn't show that the step is slow. The search with the potential found no path from these reactants to these products.", "notes": ["HI* has no energy, as it relaxed to H* + I*."], "run_times": ["a search for a fragment's poses with the learned potential PET-MAD (88 atoms): 290 s on 16 vCPUs (Intel Xeon).", "a search for a step's saddles with the learned potential PET-MAD (89 atoms): 3,301 s on 16 vCPUs (AMD EPYC)."]}